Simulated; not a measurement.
{"formula": "RhCu2", "space_group": "P-3m1", "property": "optical response and colour of a metal", "method": {"name": "r²SCAN", "program": "dft", "known_error": "In our tests on 21 metals, its reflectance near 633 nm missed the measured one by 4 percentage points in the median, but by 19 to 28 in copper, TiN and AuAl₂, and in an earlier test by 38 in VN."}, "notes": ["The spectrum is that of independent particles, without local fields or spin–orbit coupling. The free electrons' damping isn't calculated, but taken as 0.1 eV. The transitions between bands are smeared by 0.1 eV, and their lifetimes, which would smooth peaks and dips, are left out.", "A reflectance is a flat surface's at normal incidence, and the colour is that of its mirror reflection in daylight. They and ε are means over polarisations. The film is free-standing and has that mean ε, and the sunlight is AM1.5G. The sphere is far smaller than the wavelength, and a value for a range is a mean over photon energy.", "r²SCAN puts the filled d bands of Cu too high, so any transitions from them begin too low, in a true metal by some tenths of an eV. These are the figures of the magnetic order that is given, and can change much with that order. The plasma energy and colour can be far off if the moments are false.", "The lowest plasmon is taken as the first energy at which ε₁ rises through zero with an ε₂ under 2, or under 5 if that zero is sharp. The strongest peak of energy loss can lie far higher. Over 8 eV ε₁ often grazes zero, so the plasmon can be many eV wide, and another zero could have counted. Its energy hasn't been tested against measurement."], "caution": "The crystal's structure or ground state is in some doubt; see the notes after the results.", "structure": {"cell": {"a": 2.617, "c": 6.279}, "sites": [["Rh", "1a", 0, 0, 0], ["Cu", "2d", "1/3", "2/3", 0.3408]], "relaxed_in": "r²SCAN", "starting_structure": "a calculated one from the Alexandria database"}, "values": {"unscreened_plasma_energy_of_free_electrons_eV": 6.32, "least_unscreened_plasma_energy_over_polarisations_eV": 5.51, "polarisation_of_plasmon_and_onset": "across c", "lowest_plasmon_eV": 9.92, "interband_onset_eV": null, "reflectance_percent": {"450 nm": 63, "550 nm": 68, "633 nm": 70, "650 nm": 71}, "permittivity_at_633_nm": {"ε1": -15, "ε2": 19}, "interband_ε2": {"0.5 eV": 59, "0.75 eV": 55, "1 eV": 52, "1.25 eV": 40, "1.5 eV": 29, "2 eV": 19, "3 eV": 11, "5 eV": 5.3}, "plasmonic_quality_−ε1/ε2_at_633_nm": 0.76, "colour_CIELAB": {"L*": 86, "a*": 0, "b*": 4, "C*": 4}, "sunlight_absorbed_by_an_opaque_piece_percent": 27, "daylight_through_a_10_nm_film_percent": 22, "width_of_hyperbolic_range_eV": 0.0, "absorption_of_a_small_sphere_in_water_um2_per_um3": {"400 to 700 nm": 16, "700 to 1350 nm": 2.9}, "mean_interband_ε2_from_800_to_2500_nm": 46}, "ground_state": {"method": "r²SCAN", "program": "dft", "energy_above_hull_meV_per_atom": 34, "magnetic_order": "antiferromagnetic", "kind_of_order_is_decided_in_this_method": false}, "notes_on_the_results": {"notes": ["The free electrons' plasma energy is 6.32 eV (6.7 across c and 5.5 along c). The plasmon is given for light polarised across c, where the crystal conducts best. With the transitions between bands, the lowest plasmon lies at 9.92 eV, where that polarisation's ε₁ rises through zero and ε₂, with the free electrons' part, is 2.0.", "For light polarised across c, the ε₂ of the transitions between bands is already over 1 at 0.3 eV, the lowest energy that is looked at, so no onset is given. A clear window, in which it stays under 1 just above the plasmon, is looked for only where the plasmon lies under 5 eV.", "At 633 nm, depending on the polarisation, it reflects 69% across c and 74% along c, a contrast of 6 points by the unrounded values.", "The absorption of a small sphere of it in water has no strong, clear peak between 0.5 and 5 eV, but rises to 94 μm² per μm³ by 5 eV. The sphere's plasmon needs ε₁ near −3.5 and a small ε₂.", "The remaining notes are on the crystal's structure and ground state.", "The magnetic order is undecided, since the lowest states are too close to rank with confidence. DFT often gives a metal weak moments that the real one lacks, so this one's may not be real."]}, "run_times": {"this_property": ["r²SCAN single point with independent-particle optics (6 atoms, 3,528 k-points, 93 bands, k·p interpolation between the k-points, spin-polarised): 2.0 min on 16 vCPUs (AMD EPYC)."]}}